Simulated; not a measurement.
{"material": "amorphous SiO₂/largely crystalline HfO₂ with an oxide layer of 75% Zr and 25% Ce", "family": "dipole layers between amorphous silica and largely crystalline hafnia", "design": {"dopant": "Ce", "codopant": "Zr", "share": 75}, "added_cations_1e14_per_cm2": {"Ce": 1.81, "Zr": 5.44}, "method": "Learned potentials made this structure. NEP89 quenched the two films, and PET-MAD relaxed them, and then, with every mass set to 25 u, melted the middle of the stack at 5000 K, held it at 3200 K for 4.5 ps, cooled it to 1400 K in 9 ps and then to 100 K, and relaxed it. r²SCAN at 500 eV (PAW, Γ point, dipole correction) then relaxed it for up to 12 steps, towards 0.12 eV/Å. Atoms tagged 0 stayed where the potentials put them, and those tagged 2 moved as one body. The undoped stacks' and crystalline oxides' values were calculated beforehand in the DFT code, with the same PAW files. A threshold shift is the vacuum step of a blank, which is the same stack with a layer of HfO₂, less this stack's.", "check_against_measurements": "This method missed its check: for six elements, differences between mean shifts were 0.32 V off, where 0.25 was allowed and predicting no change gives 0.44. That supports a large change's direction, and not its size. The other quantities are unchecked. No measured shift was compared for Ce. No measured shift was compared for Zr.", "limits": "There is no silicon channel, gate metal or fixed charge, and the layer was put at the interface by hand. The potentials have no explicit long-range electrostatics. PET-MAD's energies favour large dipoles more than r²SCAN's do, so it probably exaggerates differences between layers. The slab's free faces can set its gap. The melt's height is fixed by an assumed volume for each oxide, which the added thickness mostly repeats.", "note": "This is one small glass. Its step scatters from glass to glass by 0.6 to 1.2 V, depending on the layer, so only the mean of many is a prediction. A state's shares are as the DFT code divides it among the atoms, and another division would give other shares.", "zero_of_the_shifts": "The blank only adds HfO₂ to HfO₂, which should shift nothing, yet its vacuum step lies 0.26 ± 0.05 V from that of the stack with no layer, for an unknown cause. So the zero of these shifts is unsure by about that much, and those from the blank were mostly more negative than the measured ones.", "threshold_shift_of_all_cells_V": {"mean": -0.289, "standard_error": 0.06, "cells": 124, "mean_from_the_stack_with_no_layer": -0.02}, "r2SCAN": {"vacuum_step_hafnia_less_silica_eV": -0.674, "slab_gap_eV": 0.538, "highest_filled_state_shares": {"O": 0.95, "Si": 0.0, "Hf": 0.05, "Zr": 0.0, "Ce": 0.0}, "lowest_empty_state_shares": {"O": 0.04, "Si": 0.0, "Hf": 0.0, "Zr": 0.0, "Ce": 0.96}, "threshold_shift_V": -0.965, "largest_force_left_eV_per_angstrom": 0.073, "dopants": {"Ce": {"effective_coordination_number": 3.94, "oxygen_bond_angstrom": 2.195, "share_of_its_oxygens_on_Si": 0.7, "share_of_its_oxygens_on_Hf": 0.4}, "Zr": {"effective_coordination_number": 5.0, "oxygen_bond_angstrom": 2.067, "share_of_its_oxygens_on_Si": 0.48, "share_of_its_oxygens_on_Hf": 0.52}}, "Si_O_Si_bridges": 37, "oxygens_on_one_Si": 22, "O_O_bonds": 0}, "HSE06_on_that_structure": {"vacuum_step_hafnia_less_silica_eV": -0.743, "slab_gap_eV": 1.929}, "structure_from_the_learned_potentials": {"cell_angstrom": [10.5, 10.5, 29.0], "elements": "O O Si O Si O Si O O O O Si O Si O O Si O O O O O O Si O O O O Si O O O Si Si Si O O Si O O Si O Si O O Si Si O O Si O Si Si O Si Si O O O O O O O O O O O Si O O Si Si O O Hf Hf O O O Hf Hf O O O O Hf Hf O Hf O Hf Hf O O O O O O O Hf Hf O O O O O O O O O Hf Hf O O O Hf Hf O O Hf O Hf O O O O Hf O Hf Hf O Hf Hf O O O O O Hf O Hf O O O O Zr Zr Zr O O Zr O O O O Ce O O Ce Zr O O Zr O O O O O", "tags": "000011001110110101010000001100001000010110110011101011110100011001001010111221221112122122212111212211112111122112121222212221112221122212121221111111111111111111111111", "positions_angstrom": [[2.664, 7.051, 7.453], [5.564, 3.476, 7.925], [6.219, 0.589, 6.955], [2.446, 10.055, 8.865], [7.102, 2.962, 18.078], [9.045, 1.526, 10.111], [6.163, 3.412, 6.424], [1.375, 8.033, 5.42], [8.605, 10.117, 11.946], [6.713, 6.045, 9.953], [10.179, 7.714, 12.16], [8.824, 4.387, 7.242], [10.349, 7.304, 15.093], [9.604, 3.198, 13.545], [7.292, 1.156, 8.067], [0.812, 5.654, 10.831], [5.41, 6.345, 5.931], [3.925, 6.853, 9.938], [6.736, 7.254, 5.621], [10.433, 9.965, 9.947], [0.376, 8.959, 7.672], [8.032, 5.595, 7.922], [9.531, 3.603, 8.483], [0.558, 3.048, 8.505], [3.46, 4.846, 8.503], [6.916, 9.828, 6.22], [5.15, 8.195, 17.99], [6.581, 1.169, 10.766], [0.179, 8.973, 6.074], [4.008, 6.889, 5.237], [3.392, 2.081, 8.525], [5.607, 4.732, 5.607], [0.884, 4.114, 11.283], [7.649, 8.38, 6.412], [3.836, 6.4, 8.38], [9.908, 4.815, 6.102], [5.872, 1.86, 5.958], [9.735, 0.396, 11.033], [5.21, 6.528, 7.529], [1.249, 7.876, 9.924], [6.364, 4.512, 10.512], [7.77, 8.082, 8.023], [1.437, 7.611, 15.316], [9.191, 6.969, 9.886], [9.162, 8.438, 5.775], [3.307, 0.58, 7.902], [7.873, 6.749, 8.995], [4.158, 4.527, 14.271], [6.224, 4.767, 12.121], [0.934, 4.253, 5.996], [2.204, 4.082, 12.255], [4.21, 3.451, 8.788], [7.517, 1.797, 9.624], [9.752, 5.648, 17.72], [1.058, 9.243, 9.089], [4.104, 9.302, 13.168], [0.987, 2.714, 5.375], [4.824, 3.876, 10.281], [1.383, 4.032, 7.526], [1.86, 5.415, 5.363], [4.829, 0.07, 7.651], [1.13, 3.14, 10.006], [7.355, 3.431, 9.854], [2.594, 0.757, 6.447], [7.766, 3.491, 6.443], [4.508, 7.765, 12.741], [0.278, 0.039, 5.567], [2.464, 6.873, 5.833], [2.521, 9.52, 12.912], [0.528, 1.597, 7.756], [0.067, 7.099, 10.733], [1.073, 1.298, 6.226], [5.059, 10.303, 12.367], [1.68, 9.22, 15.621], [6.314, 8.552, 15.642], [2.535, 8.609, 23.343], [1.065, 8.612, 21.949], [0.039, 8.508, 18.07], [9.036, 8.62, 21.742], [2.537, 1.607, 23.342], [1.816, 2.826, 17.716], [10.279, 6.739, 20.109], [8.11, 10.199, 18.874], [1.39, 10.361, 23.763], [9.85, 3.383, 19.996], [2.536, 5.105, 23.34], [10.453, 3.359, 22.227], [5.083, 6.667, 20.089], [7.79, 5.111, 23.327], [3.834, 6.858, 23.712], [5.199, 6.86, 22.237], [9.115, 1.434, 19.373], [3.833, 10.358, 23.718], [5.798, 1.842, 14.315], [1.712, 4.697, 18.669], [10.271, 10.338, 20.152], [9.036, 1.61, 21.745], [8.527, 2.477, 17.559], [1.068, 5.108, 21.944], [5.197, 10.36, 22.239], [8.927, 5.164, 19.589], [7.216, 9.629, 14.083], [6.98, 4.85, 15.925], [4.436, 5.357, 17.793], [3.782, 8.614, 21.756], [2.849, 1.154, 16.912], [3.196, 2.747, 19.07], [5.106, 3.622, 20.208], [2.976, 1.501, 14.227], [6.312, 8.611, 21.943], [5.2, 3.359, 22.236], [1.005, 6.634, 18.479], [0.476, 2.54, 14.197], [6.314, 1.608, 21.95], [6.006, 10.307, 16.598], [10.455, 6.86, 22.225], [6.206, 6.538, 18.29], [9.087, 6.863, 23.695], [6.644, 10.358, 23.761], [7.789, 8.611, 23.328], [9.04, 5.112, 21.742], [3.651, 5.791, 15.867], [1.389, 3.36, 23.763], [9.085, 10.362, 23.705], [3.786, 1.606, 21.756], [2.636, 6.896, 19.607], [4.044, 8.524, 19.593], [7.815, 7.234, 14.459], [7.791, 1.609, 23.332], [10.451, 10.362, 22.23], [3.834, 3.355, 23.712], [9.069, 8.708, 19.557], [4.974, 1.776, 19.456], [6.314, 5.111, 21.942], [6.644, 3.363, 23.758], [1.392, 6.857, 23.758], [7.521, 7.413, 16.948], [9.084, 3.361, 23.698], [3.587, 4.963, 19.609], [3.786, 5.106, 21.756], [2.439, 3.345, 14.158], [1.068, 1.611, 21.947], [6.646, 6.862, 23.756], [0.414, 1.389, 18.024], [4.478, 9.546, 14.762], [8.717, 6.049, 15.848], [1.313, 10.096, 17.503], [6.822, 0.639, 12.724], [10.084, 10.045, 14.386], [8.247, 2.307, 13.33], [4.682, 0.894, 15.781], [7.779, 6.972, 19.555], [5.112, 6.968, 15.558], [2.412, 6.722, 14.352], [10.045, 3.754, 12.08], [6.611, 3.925, 14.172], [9.08, 4.461, 14.445], [2.564, 9.526, 18.774], [3.85, 6.039, 11.924], [1.251, 0.329, 13.697], [2.289, 3.949, 16.065], [2.018, 6.904, 16.72], [9.037, 8.62, 13.561], [4.969, 10.35, 20.083], [0.409, 0.921, 12.01], [7.066, 2.109, 19.509], [5.628, 2.427, 17.501], [7.198, 4.563, 18.567]]}, "structure_after_r2SCAN": {"cell_angstrom": [10.5, 10.5, 29.0], "elements": "O O Si O Si O Si O O O O Si O Si O O Si O O O O O O Si O O O O Si O O O Si Si Si O O Si O O Si O Si O O Si Si O O Si O Si Si O Si Si O O O O O O O O O O O Si O O Si Si O O Hf Hf O O O Hf Hf O O O O Hf Hf O Hf O Hf Hf O O O O O O O Hf Hf O O O O O O O O O Hf Hf O O O Hf Hf O O Hf O Hf O O O O Hf O Hf Hf O Hf Hf O O O O O Hf O Hf O O O O Zr Zr Zr O O Zr O O O O Ce O O Ce Zr O O Zr O O O O O", "tags": "000011001110110101010000001100001000010110110011101011110100011001001010111221221112122122212111212211112111122112121222212221112221122212121221111111111111111111111111", "positions_angstrom": [[2.664, 7.051, 7.453], [5.564, 3.476, 7.925], [6.219, 0.589, 6.955], [2.446, 10.055, 8.865], [7.108, 2.522, 17.773], [9.047, 1.492, 10.102], [6.163, 3.412, 6.424], [1.375, 8.033, 5.42], [8.571, 10.029, 11.87], [6.73, 6.042, 9.962], [10.256, 7.747, 12.092], [8.824, 4.387, 7.242], [10.447, 7.034, 14.813], [9.603, 3.038, 13.446], [7.292, 1.156, 8.067], [0.837, 5.63, 10.822], [5.41, 6.345, 5.931], [3.919, 6.839, 9.942], [6.736, 7.254, 5.621], [10.396, 9.888, 9.904], [0.376, 8.959, 7.672], [8.032, 5.595, 7.922], [9.531, 3.603, 8.483], [0.558, 3.048, 8.505], [3.46, 4.846, 8.503], [6.916, 9.828, 6.22], [5.238, 7.705, 17.568], [6.563, 1.177, 10.737], [0.179, 8.973, 6.074], [4.008, 6.889, 5.237], [3.392, 2.081, 8.525], [5.607, 4.732, 5.607], [0.873, 4.082, 11.243], [7.649, 8.38, 6.412], [3.836, 6.4, 8.38], [9.908, 4.815, 6.102], [5.872, 1.86, 5.958], [9.714, 0.319, 10.989], [5.21, 6.528, 7.529], [1.29, 7.836, 9.866], [6.396, 4.503, 10.507], [7.77, 8.082, 8.023], [1.536, 7.319, 14.973], [9.218, 6.937, 9.863], [9.162, 8.438, 5.775], [3.307, 0.58, 7.902], [7.882, 6.749, 8.993], [4.207, 4.243, 14.06], [6.283, 4.707, 12.118], [0.934, 4.253, 5.996], [2.21, 3.998, 12.172], [4.21, 3.451, 8.788], [7.522, 1.786, 9.614], [9.857, 5.254, 17.376], [1.074, 9.222, 9.074], [4.144, 9.142, 12.974], [0.987, 2.714, 5.375], [4.832, 3.896, 10.282], [1.383, 4.032, 7.526], [1.86, 5.415, 5.363], [4.829, 0.07, 7.651], [1.146, 3.102, 9.988], [7.369, 3.423, 9.832], [2.594, 0.757, 6.447], [7.766, 3.491, 6.443], [4.64, 7.623, 12.549], [0.278, 0.039, 5.567], [2.464, 6.873, 5.833], [2.557, 9.266, 12.67], [0.528, 1.597, 7.756], [0.104, 7.084, 10.684], [1.073, 1.298, 6.226], [5.064, 10.174, 12.187], [1.768, 8.909, 15.306], [6.269, 8.315, 15.558], [2.649, 8.141, 22.951], [1.178, 8.144, 21.558], [0.091, 8.06, 17.683], [9.149, 8.152, 21.351], [2.65, 1.139, 22.951], [1.771, 2.472, 17.461], [10.386, 6.307, 19.74], [8.168, 9.735, 18.509], [1.503, 9.892, 23.372], [9.979, 2.906, 19.594], [2.65, 4.637, 22.949], [10.566, 2.89, 21.836], [5.197, 6.204, 19.684], [7.903, 4.643, 22.935], [3.948, 6.39, 23.321], [5.312, 6.392, 21.846], [9.147, 0.955, 19.006], [3.946, 9.89, 23.326], [5.807, 1.714, 14.173], [1.775, 4.33, 18.381], [10.367, 9.868, 19.729], [9.149, 1.142, 21.353], [8.513, 2.05, 17.19], [1.181, 4.64, 21.552], [5.31, 9.891, 21.848], [9.053, 4.691, 19.229], [7.193, 9.52, 14.039], [7.008, 4.787, 15.906], [4.53, 4.938, 17.439], [3.895, 8.145, 21.365], [2.804, 0.825, 16.62], [3.187, 2.332, 18.772], [5.177, 3.151, 19.822], [2.993, 1.236, 13.988], [6.425, 8.143, 21.552], [5.314, 2.891, 21.845], [1.119, 6.257, 18.147], [0.48, 2.409, 14.087], [6.427, 1.14, 21.559], [5.853, 10.046, 16.544], [10.568, 6.392, 21.834], [6.369, 6.043, 17.916], [9.2, 6.395, 23.304], [6.757, 9.89, 23.37], [7.902, 8.143, 22.937], [9.153, 4.644, 21.35], [3.756, 5.492, 15.646], [1.502, 2.892, 23.372], [9.198, 9.894, 23.314], [3.899, 1.138, 21.365], [2.754, 6.485, 19.249], [4.152, 8.078, 19.198], [7.85, 7.085, 14.269], [7.904, 1.14, 22.941], [10.564, 9.894, 21.838], [3.947, 2.887, 23.321], [9.118, 8.231, 19.17], [4.951, 1.303, 19.127], [6.427, 4.643, 21.551], [6.758, 2.895, 23.366], [1.505, 6.389, 23.367], [7.653, 7.232, 16.766], [9.198, 2.893, 23.306], [3.679, 4.528, 19.267], [3.899, 4.638, 21.365], [2.456, 3.074, 13.976], [1.181, 1.143, 21.556], [6.759, 6.394, 23.365], [0.398, 0.988, 17.688], [4.487, 9.334, 14.57], [8.842, 5.931, 15.628], [1.307, 9.706, 17.232], [6.797, 0.524, 12.652], [10.11, 9.89, 14.354], [8.244, 2.17, 13.222], [4.66, 0.685, 15.605], [7.885, 6.472, 19.231], [5.171, 6.674, 15.17], [2.493, 6.464, 13.951], [10.034, 3.686, 12.014], [6.628, 3.784, 14.135], [9.037, 4.283, 14.344], [2.665, 9.092, 18.382], [3.803, 5.937, 11.895], [1.308, 0.035, 13.568], [2.366, 3.642, 15.861], [2.113, 6.574, 16.356], [8.998, 8.555, 13.462], [5.059, 9.874, 19.708], [0.409, 0.78, 11.97], [7.047, 1.562, 19.113], [5.61, 2.156, 17.138], [7.275, 4.079, 18.359]]}, "run_times": ["melt and quench of 2 cells with the learned potential PET-MAD, 64 runs (168 atoms): 2,177 to 7,781 s each on 4 vCPUs (AMD EPYC, Intel Xeon).", "r²SCAN relaxation, 128 runs (168 atoms): 385 to 3,536 s each on 16 vCPUs (AMD EPYC, Intel Xeon).", "HSE06 single point, 4 runs (168 atoms): 550 to 2,776 s each on 16 vCPUs (AMD EPYC, Intel Xeon)."]}